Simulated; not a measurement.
{"formula": "BaLuGe4N7", "space_group": "P6_3mc", "property": "electric field gradients and quadrupole couplings", "method": {"name": "r²SCAN", "program": "dft", "known_error": "In our tests on 74 crystals, 83 quadrupole couplings of various elements lay typically 10% from the measured ones, and within 25% four times in five, though small ones can be far off."}, "notes": ["The gradients are for atoms at rest. Vzz is the tensor's principal value of largest size. A coupling is the size of eQVzz/h, for the isotope's tabulated quadrupole moment Q (Stone, IAEA, INDC(NDS)-0833, 2021). A site's number counts its element's sites in the structure's order.", "Spin–orbit coupling is left out, which can move the gradients at and beside Lu. In our tests it moved some heavy elements' by next to nothing, and Bi's in Bi₂Se₃ by over half.", "The remaining notes are on the crystal's structure and ground state.", "The gap in r²SCAN is typically 20 to 30% too narrow, by our tests."], "values": {"sites": {"Ba": {"Vzz_1e21_V_per_m2": 0.133, "asymmetry": 0.0, "isotope": "137Ba", "quadrupole_coupling_size_MHz": 0.756, "highest_NQR_line_MHz": 0.378}, "Lu": {"Vzz_1e21_V_per_m2": -1.64, "asymmetry": 0.0, "isotope": "175Lu", "quadrupole_coupling_size_MHz": 138, "highest_NQR_line_MHz": 29.6}, "Ge1": {"Vzz_1e21_V_per_m2": 11.5, "asymmetry": 0.0, "isotope": "73Ge", "quadrupole_coupling_size_MHz": 54.4, "highest_NQR_line_MHz": 9.07}, "Ge2": {"Vzz_1e21_V_per_m2": 13.7, "asymmetry": 0.17, "isotope": "73Ge", "quadrupole_coupling_size_MHz": 65.0, "highest_NQR_line_MHz": 10.8}, "N1": {"Vzz_1e21_V_per_m2": -0.092, "asymmetry": 0.0, "Vzz_axis": "along c (towards a neighbouring Ge)", "isotope": "14N", "quadrupole_coupling_size_MHz": 0.045, "highest_NQR_line_MHz": 0.034}, "N2": {"Vzz_1e21_V_per_m2": 5.06, "asymmetry": 0.8, "Vzz_axis": "at 43° to its shortest bond (to Ge)", "isotope": "14N", "quadrupole_coupling_size_MHz": 2.5, "highest_NQR_line_MHz": 2.38}, "N3": {"Vzz_1e21_V_per_m2": 5.42, "asymmetry": 0.77, "Vzz_axis": "at right angles to c", "isotope": "14N", "quadrupole_coupling_size_MHz": 2.68, "highest_NQR_line_MHz": 2.53}}}, "structure": {"cell": {"a": 6.245, "c": 10.192}, "sites": [["Ba", "2b", "1/3", "2/3", 0], ["Lu", "2b", "1/3", "2/3", 0.3733], ["Ge", "2a", 0, 0, 0.4476], ["Ge", "6c", 0.1735, 0.8265, 0.6836], ["N", "2a", 0, 0, 0.2555], ["N", "6c", 0.1597, 0.8403, 0.5043], ["N", "6c", 0.4947, 0.5053, 0.7425]], "relaxed_in": "r²SCAN", "starting_structure": "a guess, made by putting other elements into another crystal's structure, and relaxing or resizing it with learned potentials"}, "ground_state": {"method": "r²SCAN", "program": "dft", "energy_above_hull_meV_per_atom": 0, "magnetic_order": "none"}, "notes_on_the_results": {"notes": ["By Löwdin's projections, N1's p orbital along the axis of Vzz holds 1.42 electrons, and the two across it 1.43 each on average; N2's p orbital along the axis of Vzz holds 1.31 electrons, and the two across it 1.54 each on average; N3's p orbital along the axis of Vzz holds 1.30 electrons, and the two across it 1.54 each on average. These counts move charge from anions to cations, so they compare only between sites with like neighbours, and to about 0.03 electron. In our tests such counts followed large changes of a gradient, but not always those of about 10%."]}, "run_times": {"this_property": ["r²SCAN single point with electric field gradients (26 atoms, 144 k-points): 57 s on 4 vCPUs (Intel Xeon).", "r²SCAN single point (26 atoms, 144 k-points): 85 s on 4 vCPUs (Intel Xeon).", "Together these used 9.5 vCPU-minutes."]}}